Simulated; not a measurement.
{"material": "amorphous Si₈₁N₁₂O₇ at 2.475 g/cm³", "nominal_atomic_percent": {"N": 12.0, "O": 7.0, "Si": 81.0}, "how_its_cells_were_made": "Learned potentials (NEPs) cooled 6 melts of about 100 atoms (starting temperature 2700 to 2900 K) at 4.7 to 5.1 K/ps, at the stated density. Of several coolings of each, the amorphous one of lowest energy was annealed by the learned potential PET-MAD. The amorphous ones were 5 from NEP89 and 1 from the NEP fitted to PBEsol. VASP, in r²SCAN+rVV10 without spin, then relaxed each glass's atoms at 0 K. Springs hindered gas molecules from forming while it was hot. The density is an input. So fast a quench leaves far more dangling bonds than a real film has, and the composition may really crystallise or unmix.", "cell": "Number 1 of 6. One cell's values scatter about the glass's.", "atoms_in_the_cell": {"N": 12, "O": 7, "Si": 81}, "structure": {"method": "A learned potential's quench, last relaxed in r²SCAN+rVV10 by our DFT code.", "cubic_cell_side_angstrom": 11.968, "positions_angstrom": {"N": [[2.37, 11.12, 0.44], [7.11, 0.22, 8.66], [0.31, 6.79, 8.4], [11.78, 11.41, 11.09], [11.8, 11.24, 8.36], [1.28, 1.68, 11.63], [9.23, 10.73, 7.45], [1.81, 7.88, 10.63], [2.22, 11.76, 9.7], [11.33, 1.81, 9.55], [3.05, 6.88, 8.27], [9.56, 6.67, 7.45]], "O": [[2.12, 11.56, 7.01], [11.33, 9.48, 6.3], [1.72, 9.3, 8.32], [9.51, 11.74, 9.77], [10.65, 8.86, 8.8], [9.93, 6.7, 9.96], [7.73, 9.67, 9.56]], "Si": [[8.38, 11.38, 0.13], [7.06, 5.02, 6.17], [2.06, 11.62, 3.79], [7.67, 1.88, 9.13], [8.55, 8.92, 2.54], [3.93, 0.22, 9.91], [4.53, 5.08, 3.15], [5.08, 9.16, 0.01], [7.0, 6.0, 11.9], [10.78, 10.06, 7.71], [1.02, 2.01, 1.36], [10.68, 10.19, 4.92], [2.55, 3.93, 9.96], [10.8, 10.99, 0.51], [6.54, 5.88, 9.52], [5.59, 2.45, 0.28], [0.75, 6.04, 5.15], [6.9, 4.05, 2.91], [2.04, 10.16, 1.89], [7.2, 8.64, 6.31], [7.16, 2.84, 4.98], [4.84, 0.81, 1.73], [3.04, 6.87, 2.83], [5.48, 11.54, 8.31], [9.25, 2.61, 0.49], [11.88, 0.18, 4.46], [3.31, 3.27, 4.05], [4.1, 11.27, 0.08], [10.15, 4.75, 2.68], [9.97, 2.88, 9.08], [8.07, 11.27, 2.36], [1.67, 7.76, 8.89], [4.34, 2.49, 10.26], [10.59, 6.43, 4.21], [1.51, 10.93, 8.36], [1.08, 3.91, 4.29], [4.96, 4.36, 7.16], [0.65, 5.38, 7.35], [4.78, 2.65, 5.68], [7.57, 1.54, 11.4], [3.57, 7.63, 10.99], [5.08, 9.55, 3.89], [10.71, 8.56, 3.28], [5.24, 4.72, 0.86], [6.47, 5.93, 4.15], [4.62, 7.38, 8.95], [7.04, 0.43, 5.32], [11.37, 0.56, 2.23], [6.92, 8.16, 4.03], [2.0, 7.92, 4.59], [3.12, 11.15, 5.76], [4.01, 8.8, 2.03], [0.61, 7.45, 11.87], [11.47, 2.42, 5.27], [1.44, 11.94, 11.25], [7.45, 9.47, 11.21], [4.94, 0.47, 6.31], [1.65, 5.89, 1.27], [10.57, 4.03, 11.15], [8.51, 10.56, 5.87], [7.83, 6.8, 7.65], [9.45, 2.98, 4.13], [3.77, 8.97, 5.76], [2.87, 1.51, 2.65], [9.58, 5.53, 6.15], [11.95, 9.13, 1.39], [8.47, 7.74, 0.47], [8.34, 11.03, 8.86], [6.02, 3.57, 9.02], [11.11, 0.11, 9.67], [6.05, 11.63, 3.36], [2.89, 5.17, 7.98], [10.89, 3.77, 7.12], [5.32, 9.19, 7.56], [10.64, 7.25, 8.62], [3.29, 5.37, 11.7], [10.41, 6.47, 11.5], [8.35, 4.57, 1.19], [0.36, 4.12, 2.06], [9.28, 1.38, 2.48], [0.5, 2.77, 10.52]]}}, "density": {"method": "It's an input.", "g_per_cm3": 2.48}, "pressure": {"method": "The static pressure at that density, in r²SCAN+rVV10 by our DFT code.", "known_error": "It was within 1.5 GPa of VASP's in 19 films. It depends on the quench, and isn't a prediction of a deposited film's stress.", "gpa": 2.4}, "thermal_conductivity": {"method": "Calculated by the harmonic theory of Allen and Feldman, in r²SCAN+rVV10 without spin, by our plane-wave PAW DFT code. That relaxed the cell's atoms again at its volume, to 0.003 eV/Å, and found its force constants by perturbation theory, at 500 eV and the k-point (¼, ¼, ¼). They were interpolated to 4×4×4 wavevectors. The long-ranged forces of the Born charges are left out in this cell, where the filled and empty levels at that k-point, which may be a defect's, lie within 0.5 eV, and the levels there are smeared by 0.05 eV. A mode's diffusivity sums its couplings to the others by the heat flux, and we gave that sum's delta function a Gaussian's standard deviation of 1.2 meV, which is four spacings of the lower half of the modes. The modes have Bose–Einstein statistics, and the structure is frozen at every temperature. Anharmonicity, the long free paths of sound waves, any electrons' heat and a film's interfaces are left out.", "known_error": "It failed its check, and can read far too low. For 17 films of silicon nitride, silicon and carbon at room temperature, it gave a median 0.7 of the measured value, and 0.4 to 1.0 for eight in ten. It told them apart no better than one constant does. Hydrogenated silicon came out at a third of the measured value, and a bulk diamond-like carbon at under a tenth. Three carbon films read 0.8 to 1.5 at room temperature, and 0.4 to 0.9 at 100 K.", "cautions": ["Some of these results are doubtful; see the notes after them."], "at_300_k_w_per_m_k": 0.771, "along_x_y_and_z_at_300_k_w_per_m_k": [0.813, 0.807, 0.693], "by_temperature_w_per_m_k": {"100 K": 0.438, "150 K": 0.591, "200 K": 0.682, "250 K": 0.736, "300 K": 0.771, "400 K": 0.81, "500 K": 0.83, "600 K": 0.841}, "notes_on_the_results": {"cautions": ["In this cell, halving or doubling the Gaussian changes the value at 100 K by 13%."]}}, "run_times": ["r²SCAN+rVV10 relaxation, perturbation theory and Allen–Feldman sums in our DFT code (100 atoms): 583 s on 16 vCPUs (AMD EPYC)."]}